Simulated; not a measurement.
{"formula": "BiCdI", "space_group": "P2_1/m", "property": "one free layer's structure and bands, and the energy to peel it off the crystal", "method": {"name": "r²SCAN+rVV10, with HSE06 for the gap that is marked so", "program": "dft", "known_error": "In our tests its exfoliation energies lay within the wide scatter of measurements for three crystals and 35% under the one measurement for a fourth, the gaps of 11 monolayers were on average a fifth narrower than tunnelling spectra give on a substrate (which itself narrows them), and the ionisation energies of three dichalcogenides were within 0.15 eV of the usual values on a substrate, so that with the narrow gaps their affinities came out 0.4 to 0.6 eV too large, while wide-gap BN's ionisation energy was 1.5 eV too small. Those tests were all without HSE06."}, "notes": ["Energies are for each Å² that the layer has in the crystal.", "The layer's other figures leave out spin–orbit coupling.", "The layer was relaxed with about 14 Å of vacuum between its images, keeping its symmetry, and wasn't tested for distortions or unstable vibrations. Its cell is converged to about 0.3% by its stress, with any steps made between relaxations in fixed cells.", "The space group and the ground state are the bulk crystal's, as are the sizes of the errors in the later notes, though their warnings about the method hold for the layer too.", "The remaining notes are on the crystal's structure and ground state.", "The ground state's two gaps alone don't show whether spin–orbit coupling has inverted the bands.", "Without spin–orbit coupling, the gap in r²SCAN+rVV10 of a compound of Pb, Bi or Po can be far wider than the real one, as it is in PbTe and Bi₂Te₃.", "With spin–orbit coupling a gap in r²SCAN+rVV10 is usually too narrow, unless the bands are inverted, so it needn't be nearer the real one than the gap without."], "caution": "Some of these results are doubtful; see the notes after them.", "values": {"exfoliation_energy_meV_per_Å2": 17.9, "exfoliation_energy_meV_per_atom": 125, "layer_band_gap_eV": 2.01, "layer_gap_is_direct": true, "layer_valence_top_at": "Γ", "layer_conduction_bottom_at": "Γ", "layer_band_gap_hse06_eV": 2.26, "layer_band_gap_with_spin_orbit_eV": 1.29, "layer_ionisation_energy_eV": 5.15, "layer_electron_affinity_eV": 3.13, "layer_magnetic_order": "none", "layer_thickness_between_outermost_nuclei_Å": 3.47, "layer_strain_when_freed_percent": {"least": -3.5, "greatest": -1.9}, "layer_spacing_in_the_crystal_Å": 5.09, "shortest_contact_between_layers_Å": 3.98}, "structure": {"free_layer": {"layer_group_in_its_standard_setting": "p2_1/m11", "cell": {"a": 4.254, "b": 9.365, "gamma": 90.0}, "columns": ["element", "x", "y", "height_Å"], "atoms": [["Bi", 0.75, 0.0301, -1.028], ["Bi", 0.25, 0.9699, 1.028], ["Cd", 0.75, 0.3125, -0.086], ["Cd", 0.25, 0.6875, 0.086], ["I", 0.75, 0.5785, -1.737], ["I", 0.25, 0.4215, 1.737]], "relaxed_in": "r²SCAN+rVV10"}, "bulk_crystal": {"cell": {"a": 5.231, "b": 4.407, "c": 9.543, "beta": 103.4}, "sites": [["Bi", "2e", 0.1991, 0.25, 0.0526], ["Cd", "2e", 0.0378, 0.25, 0.3138], ["I", "2e", 0.3125, 0.25, 0.6252]], "relaxed_in": "r²SCAN+rVV10", "starting_structure": "a calculated one from the Alexandria database"}}, "ground_state": {"method": "r²SCAN+rVV10", "program": "dft", "energy_above_hull_meV_per_atom": 41, "magnetic_order": "none"}, "notes_on_the_results": {"notes": ["Where the edges lie is less sure than the gap, since other valleys may come close.", "In HSE06, by the DFT code, at the same positions and without spin–orbit coupling, the layer's gap is 2.26 eV, direct or nearly so. The crystal's gap in HSE06 is 1.13 eV.", "In the DFT code's r²SCAN+rVV10, the layer's gap is 1.29 eV with spin–orbit coupling and 2.01 eV without.", "The shortest contact between the crystal's layers is Cd–I, which may be partly a chemical bond, unlike those in the van der Waals crystals of our tests."]}, "run_times": {"this_property": ["r²SCAN+rVV10 single point, 12 runs (6 atoms): from 16 s (18 k-points, cell with vacuum) to 38 s (224 k-points) on 4 vCPUs (Intel Xeon), summing to 5.5 min.", "r²SCAN+rVV10 single point (6 atoms, 224 k-points): 14 s on 16 vCPUs (Intel Xeon).", "r²SCAN+rVV10 relaxation in a fixed cell, 5 runs (6 atoms, 28 k-points, cell with vacuum): from 13 s to 24 s (both of those: 5 steps) on 16 vCPUs (Intel Xeon), summing to 95 s.", "r²SCAN+rVV10 single point with band energies, 2 runs (6 atoms, bands at 52 k-points, cell with vacuum): 12 s (18 k-points) and 15 s (16 k-points) on 16 vCPUs (Intel Xeon).", "r²SCAN+rVV10 single point with band energies, 2 runs (6 atoms, bands at 10 k-points, cell with vacuum): 30 s (16 k-points) and 33 s (18 k-points) on 4 vCPUs (Intel Xeon).", "HSE06 single point with band energies (6 atoms, 18 k-points, bands at 2 k-points, cell with vacuum): 27 s on 32 vCPUs (Intel Xeon).", "HSE06 single point with band energies (6 atoms, 80 k-points, bands at 6 k-points): 33 s on 16 vCPUs (Intel Xeon).", "r²SCAN+rVV10+SOC single point with band energies, 2 runs (6 atoms, 15 k-points, cell with vacuum): 17 s (with a search for the band edges over many further k-points) and 19 s (bands at 12 k-points) on 16 vCPUs (Intel Xeon).", "Together these used 95 vCPU-minutes."]}}